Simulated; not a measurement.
{"formula": "Sr2CoPdAs4", "space_group": "Amm2", "property": "relaxed structure and formation energy", "method": {"name": "r²SCAN", "program": "dft", "known_error": "On magnetic metals in our tests, it missed measured formation enthalpies by 0.08 eV per atom and volumes by 2% on average. Its competing phases and elements may have used any of our builds. Put on one zero, their energies agreed within 0.13 meV per atom in nine of ten, but about one magnetic run in fifty ended in another state."}, "notes": ["A learned potential took the relaxation's first steps, and DFT finished it. No distortion of lower symmetry was looked for, except any that an order of spins or orbitals brings, so the crystal may be unstable against one.", "The hull is built from a list of measured and predicted phases of these elements, in the same method. Most of those were relaxed by a learned potential and then loosely by DFT, which in a few left the potential's cell as it was.", "In our tests the cohesive energies of 22 transition metals missed by 0.4 eV per atom on average, and a compound carries its elements' errors in proportion.", "The states at the Fermi level are averaged over about 0.1 eV.", "A label such as Sr1 counts that element's sites, in the structure's order.", "Our list of phases has no other structure of this formula, so none was compared.", "r²SCAN puts the magnetic metals Cr, Fe and Co too low in energy beside many of their compounds, so one that has been made can seem unstable, most of all where that element is among its competing phases. In our tests, the formation energies of CoSb, Co₂P, Zr₂Co, HfCo₂, FeGe, FeSi and Cr₃Si lay about 0.1 to 0.2 eV per atom above measured ones, but those of Pt's alloys with Cr or Fe (CrPt₃, FePt, FePt₃ and Fe₃Pt) lay about as far below.", "r²SCAN can give a metal moments that are too large, or that the real one lacks, and can choose the wrong order."], "values": {"formation_energy_eV_per_atom": -0.778, "energy_above_hull_meV_per_atom": 58, "cohesive_energy_eV_per_atom": 3.76, "band_gap_eV": 0.0, "states_at_fermi_level_per_eV_per_atom": 0.33, "unenhanced_sommerfeld_coefficient_mJ_per_K2_per_mol_of_atoms": 0.78, "density_g_per_cm3": 6.29, "volume_Å3_per_atom": 21.14, "magnetic_order": "antiferromagnetic", "kind_of_order_is_decided_in_this_method": true, "net_moment_μB_per_formula_unit": 0.0, "dimensions_of_bonding": 3, "is_polar": true, "nearest_neighbours_Å": {"Co–As": 2.34, "Pd–As": 2.51, "Sr–As": 3.19}, "neighbours": {"Sr1": "10 As (2 at 3.31, 2 at 3.35 and 6 at 3.41 Å)", "Sr2": "10 As at 3.19 to 3.34 Å", "Co": "5 As (1 at 2.34, 2 at 2.45 and 2 at 2.47 Å) [CoAs₅ square pyramid]", "Pd": "5 As (1 at 2.51 and 4 at 2.55 Å) [distorted PdAs₅ square pyramid]", "As1 and As4": "2 Co at 2.45 to 2.47 Å, 2 Pd at 2.55 Å and 4 Sr at 3.19 to 3.41 Å", "As2": "1 Co at 2.34 Å, 2 As at 2.62 Å and 6 Sr (4 at 3.34 and 2 at 3.35 Å)", "As3": "1 Pd at 2.51 Å, 2 As at 2.62 Å and 6 Sr (2 at 3.20 and 4 at 3.41 Å)"}, "shortest_distances_of_other_pairs_Å": {"Sr–Pd": 3.44, "Sr–Co": 3.45, "Co–Pd": 3.87}, "lowest_mixture_of_other_formulas": [{"formula": "Sr3Pd4As4", "space_group": "Pmmm", "share_of_atoms": 0.344, "formation_energy_eV_per_atom": -0.991, "structure_is_from": "OQMD"}, {"formula": "CoAs2", "space_group": "P2_1/c", "share_of_atoms": 0.312, "formation_energy_eV_per_atom": -0.277, "structure_is_from": "the Materials Project"}, {"formula": "SrAs", "space_group": "P-62m", "share_of_atoms": 0.292, "formation_energy_eV_per_atom": -1.291, "structure_is_from": "the Materials Project"}, {"formula": "SrCo2As2", "space_group": "I4/mmm", "share_of_atoms": 0.052, "formation_energy_eV_per_atom": -0.608, "structure_is_from": "the Materials Project"}], "energy_above_that_mixture_meV_per_atom": 58}, "structure": {"cell": {"a": 4.557, "b": 4.447, "c": 16.691}, "sites": [["Sr", "2a", 0, 0, 0], ["Sr", "2b", 0.5, 0, 0.2106], ["Co", "2a", 0, 0, 0.7905], ["Pd", "2b", 0.5, 0, 0.4219], ["As", "2a", 0, 0, 0.3527], ["As", "2a", 0, 0, 0.6502], ["As", "2b", 0.5, 0, 0.5724], ["As", "2b", 0.5, 0, 0.8477]], "relaxed_in": "r²SCAN", "before_relaxation": {"source": "a calculated one from the Open Quantum Materials Database", "space_group": "Amm2", "cell": {"a": 4.51, "b": 4.44, "c": 16.979}, "sites": [["Sr", "2a", 0, 0, 0], ["Sr", "2b", 0.5, 0, 0.211], ["Co", "2a", 0, 0, 0.792], ["Pd", "2b", 0.5, 0, 0.4243], ["As", "2a", 0, 0, 0.3513], ["As", "2a", 0, 0, 0.656], ["As", "2b", 0.5, 0, 0.5718], ["As", "2b", 0.5, 0, 0.8475]]}}, "notes_on_the_results": {"notes": ["Through its 10 As, Sr1 shares faces with 6 Sr, 1 Co and 4 Pd, edges with 8 Sr, and corners with 4 Sr and 6 Co. Through its 10 As, Sr2 shares faces with 6 Sr, 4 Co and 1 Pd, edges with 8 Sr, and corners with 4 Sr and 6 Pd. Through its 5 As, Co shares faces with 5 Sr, edges with 4 Pd, and corners with 6 Sr and 4 Co (Co–As–Co 130 to 135°). Through its 5 As, Pd shares faces with 5 Sr, edges with 4 Co, and corners with 6 Sr and 4 Pd (Pd–As–Pd 122 to 126°).", "The formation energy is relative to fcc Sr (ferromagnetic in r²SCAN, unlike the real metal; the moments lower that metal by about 8 meV per Sr atom), ferromagnetic fcc Co (lower in r²SCAN than its usual form), fcc Pd (ferromagnetic in r²SCAN, unlike the real metal; the moments lower that metal by about 10 meV per Pd atom) and black As (not its usual form)."]}, "run_times": {"relaxation_and_ground_state": ["The learned potential PET-OMat, first guess at the structure, which DFT may not use (8 atoms): 7 s on 4 vCPUs (AMD EPYC).", "r²SCAN single point, 8 runs (8 atoms): from 17 s (280 k-points, light settings) to 54 s (288 k-points, spin-polarised, light settings) on 4 vCPUs (AMD EPYC), summing to 4.2 min.", "r²SCAN single point, 13 runs (spin-polarised): from 19 s (16 atoms, 144 k-points, light settings) to 71 s (16 atoms, 288 k-points) on 16 vCPUs (AMD EPYC), summing to 7.4 min.", "r²SCAN relaxation, 4 runs (spin-polarised): from 28 s (8 atoms, 216 k-points, 6 steps) to 79 s (16 atoms, 147 k-points, 6 steps) on 16 vCPUs (AMD EPYC), summing to 3.0 min.", "r²SCAN single point with band energies (16 atoms, 288 k-points, bands at 196 k-points, spin-polarised): 2.2 min on 16 vCPUs (AMD EPYC).", "Together these used 3.7 vCPU-hours."]}}